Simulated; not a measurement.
{"formula": "FeVO4", "space_group": "Cmcm", "property": "dielectric response", "method": {"name": "r²SCAN+U (U = 2.5 eV on Fe and 1 eV on V) finite displacements for the vibrations and the Born charges, by forces and Berry phases, and HSE06 perturbation theory for the electronic permittivity, at 0 K, in its magnetic order", "program": "dft", "known_error": "In our tests of this method on magnetic insulators in which HSE06 gave a value, most of them with a U, the electronic permittivity was typically 5% from the measured one (12 crystals, whose mean errors reached 10%), and the static one typically 7% (15, many measured at room temperature, whose mean errors reached 21%)."}, "notes": ["Perturbation theory here doesn't take r²SCAN with spin, so the electronic permittivity is HSE06's, on the same structure.", "The indices and the reflectance, at normal incidence, hold well below the gap and above the vibrations, and the polarisability is by Clausius and Mossotti's relation. A single permittivity is a mean over directions, and the single index and the reflectance follow from the mean electronic permittivity. The principal indices are listed lowest first, and the birefringence is their spread.", "Tensors have x along a and y in the plane of a and b, and a Born tensor is that of the atom at its site's listed position, with a row for each direction of the field. An element's sites are numbered in the structure's order.", "The listed frequencies are harmonic, at Γ and transverse, with each degenerate set given once. Stability away from Γ wasn't calculated.", "The remaining notes are on the crystal's structure and ground state.", "In our tests on oxides, the gap in r²SCAN with a U missed measured ones by 0.5 eV on average, and was about as often too wide as too narrow.", "r²SCAN+U can choose the wrong magnetic order, or give one to a crystal that really has none."], "structure": {"cell": {"a": 5.606, "b": 8.255, "c": 6.191}, "sites": [["Fe", "4a", 0, 0, 0], ["V", "4c", 0, 0.3573, 0.25], ["O", "8f", 0, 0.2382, 0.0341], ["O", "8g", 0.2363, 0.977, 0.25]], "relaxed_in": "r²SCAN+U (U = 2.5 eV on Fe and 1 eV on V)", "starting_structure": "a measured one from the Crystallography Open Database"}, "values": {"static_permittivity": 14.5, "electronic_permittivity": 4.74, "ionic_permittivity": 9.75, "refractive_index": 2.18, "principal_refractive_indices": [2.14, 2.195, 2.196], "birefringence": 0.056, "reflectance_below_the_gap": 0.137, "electronic_polarisability_Å3_per_formula_unit": 9.49, "static_permittivity_tensor": [[16.9, 0, 0], [0, 13.0, 0], [0, 0, 13.5]], "electronic_permittivity_tensor": [[4.82, 0, 0], [0, 4.82, 0], [0, 0, 4.58]], "born_charges_e": [{"site": "Fe", "mean": 4.34, "tensor": [[4.25, 0, 0], [0, 4.49, -1.48], [0, 1.24, 4.27]]}, {"site": "V", "mean": 4.35, "tensor": [[4.89, 0, 0], [0, 4.44, 0], [0, 0, 3.72]]}, {"site": "O1", "mean": -1.84, "tensor": [[-0.73, 0, 0], [0, -2.71, -1.2], [0, -1.66, -2.07]]}, {"site": "O2", "mean": -2.51, "tensor": [[-3.84, 1.45, 0], [1.63, -1.76, 0], [0, 0, -1.92]]}], "infrared_active_frequencies_cm-1": [159, 175, 206, 273, 290, 331, 339, 351, 388, 396, 424, 643, 730, 847, 927], "permittivity_that_each_adds": [0.61, 0.84, 0.69, 1.46, 2.22, 0.02, 0.02, 0.95, 0.16, 0.22, 0.52, 1.11, 0.4, 0.36, 0.18], "other_optical_frequencies_cm-1": [155, 160, 189, 220, 227, 227, 273, 366, 371, 375, 396, 402, 409, 437, 645, 748, 916, 923], "highest_polar_longitudinal_frequency_cm-1": 1014}, "ground_state": {"method": "r²SCAN+U", "program": "dft", "energy_above_hull_meV_per_atom": 4, "magnetic_order": "antiferromagnetic"}, "notes_on_the_results": {"notes": ["Of the 9.75 that the ions add to the mean permittivity, 2.22 comes from the vibration at 290 cm⁻¹ (kinetic energy 55% O and 43% Fe), 1.46 from that at 273 cm⁻¹ (70% Fe and 24% O) and 1.11 from that at 643 cm⁻¹ (57% O and 41% V). The lowest vibration that adds 0.1 or more is at 159 cm⁻¹ (63% Fe and 36% O), and adds 0.61. The polar vibrations' mean frequency, weighted by what each adds and taken over inverse squares, is 272 cm⁻¹.", "The lowest optical vibration's kinetic energy is 99% Fe, and the highest one's 88% O and 11% V.", "The structure's symmetry forbids piezoelectricity.", "For comparison, the crystal was relaxed again and calculated wholly in PBEsol, with a U of 3.5 eV on Fe and 2.4 eV on V. Its volume there is 0.1% smaller. That gives a mean electronic permittivity of 5.90 and a static one of 17.0, with the lowest vibration at 145 cm⁻¹. That relaxation, and any run in PBEsol with phonons or Berry phases, count in this record's times, but not in its values."]}, "run_times": {"this_property": ["r²SCAN+U finite-difference Γ-point phonons with their ground state (24 atoms, 72 k-points, spin-polarised): 11 min on 16 vCPUs (AMD EPYC).", "r²SCAN+U single point with Berry-phase polarisation, 14 runs (24 atoms, 100 k-points, spin-polarised): 60 s to 2.5 min each on 16 vCPUs (AMD EPYC), summing to 27 min.", "HSE06 single point (24 atoms, 24 k-points, spin-polarised): 34 s on 16 vCPUs (AMD EPYC).", "HSE06 DFPT permittivity and Born charges with their ground state (24 atoms, 24 k-points, spin-polarised): 15 min on 32 vCPUs (AMD EPYC).", "PBEsol+U single point (24 atoms, 36 k-points, spin-polarised): 13 s on 4 vCPUs (AMD EPYC).", "PBEsol+U single point (24 atoms, 144 k-points, spin-polarised): 14 s on 16 vCPUs (AMD EPYC).", "PBEsol+U relaxation (24 atoms, 36 k-points, spin-polarised, 6 steps): 12 s on 16 vCPUs (AMD EPYC).", "PBEsol+U single point with band energies, 2 runs (24 atoms, 144 k-points, spin-polarised): 14 s (bands at 14 k-points) and 25 s (bands at 72 k-points) on 16 vCPUs (AMD EPYC).", "PBEsol+U DFPT Γ-point phonons, permittivity and Born charges with their ground state (24 atoms, 72 k-points, 288-point k-mesh for the field's response in a reduced basis, spin-polarised): 24 min on 16 vCPUs (AMD EPYC).", "Together these used 25 vCPU-hours."]}}